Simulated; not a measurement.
{"formula": "KTaCl6", "space_group": "C2/c", "property": "relaxed structure and formation energy", "method": {"name": "r²SCAN+rVV10", "program": "dft"}, "notes": ["The values with spin–orbit coupling rest on a further run, with no atom moved. All the others leave it out.", "The hull is built from a list of measured and predicted phases of these elements, in the same method. Most of those were relaxed by a learned potential and then loosely by DFT, which in a few left the potential's cell as it was.", "In our tests the cohesive energies of 22 transition metals missed by 0.4 eV per atom on average, and a compound carries its elements' errors in proportion.", "A label such as Cl1 counts that element's sites, in the structure's order.", "The formation energy is relative to bcc K, bcc Ta and Cl₂ molecules.", "The gap of a halide in r²SCAN+rVV10 is typically 25 to 35% too narrow, by our tests."], "values": {"formation_energy_eV_per_atom": -1.865, "energy_above_hull_meV_per_atom": 0, "cohesive_energy_eV_per_atom": 4.01, "band_gap_eV": 3.02, "gap_is_direct": true, "least_direct_gap_eV": 3.02, "density_g_per_cm3": 3.46, "volume_Å3_per_atom": 25.94, "magnetic_order": "none", "formation_energy_with_spin_orbit_eV_per_atom": -1.864, "band_gap_with_spin_orbit_eV": 2.96, "least_direct_gap_with_spin_orbit_eV": 2.97, "dimensions_of_bonding": 3, "is_polar": false, "nearest_neighbours_Å": {"Ta–Cl": 2.35, "K–Cl": 3.42}, "neighbours": {"K": "12 Cl at 3.42 to 3.56 Å [KCl₁₂ anticuboctahedron]", "Ta": "6 Cl (2 at 2.35 and 4 at 2.36 Å) [TaCl₆ octahedron]", "Cl1": "1 Ta at 2.36 Å and 2 K at 3.49 and 3.56 Å", "Cl2": "1 Ta at 2.35 Å and 2 K at 3.42 and 3.50 Å", "Cl3": "1 Ta at 2.36 Å and 2 K at 3.44 and 3.49 Å"}, "lowest_mixture_of_other_formulas": [{"formula": "KTa2Cl11", "space_group": "P-1", "share_of_atoms": 0.875, "formation_energy_eV_per_atom": -1.772, "structure_is_by_analogy": true}, {"formula": "KCl", "space_group": "Fm-3m", "share_of_atoms": 0.125, "formation_energy_eV_per_atom": -2.288, "structure_is_from": "the Materials Project"}], "energy_above_that_mixture_meV_per_atom": -29}, "structure": {"cell": {"a": 11.735, "b": 6.111, "c": 11.823, "beta": 101.77}, "sites": [["K", "4e", 0, 0.09, 0.25], ["Ta", "4c", 0.25, 0.25, 0], ["Cl", "8f", 0.0767, 0.4033, 0.8933], ["Cl", "8f", 0.1453, 0.0649, 0.5319], ["Cl", "8f", 0.2132, 0.4077, 0.1709]], "relaxed_in": "r²SCAN+rVV10", "before_relaxation": {"source": "a calculated one from the Materials Project", "space_group": "C2/c", "cell": {"a": 11.957, "b": 6.217, "c": 12.024, "beta": 101.72}, "sites": [["K", "4e", 0, 0.1018, 0.25], ["Ta", "4c", 0.25, 0.25, 0], ["Cl", "8f", 0.0803, 0.401, 0.8938], ["Cl", "8f", 0.1461, 0.0575, 0.5329], ["Cl", "8f", 0.2137, 0.4093, 0.1673]]}}, "notes_on_the_results": {"notes": ["DFT reaches this structure both by itself and after a learned potential has taken the relaxation's first steps. No distortion of lower symmetry was looked for, except any that an order of spins or orbitals brings, so the crystal may be unstable against one.", "Another structure of this formula, one from Alexandria in space group C2/c too but with its atoms arranged differently, lies 7 meV per atom above the crystal.", "No moments survive from a start with parallel spins.", "The band gap is direct, at the zone-boundary point k = (0.5, 0.5, −0.5). The valence bands are as high at a point near k = (0.16, 0.19, −0.39), to within 0.01 eV. Here k is in the reciprocal axes of the conventional cell."], "on_the_method": {"known_error": "On compounds with a large volume per atom in our tests, it missed measured formation enthalpies by 0.06 eV per atom and volumes by 1.7% on average. Its competing phases and elements may have used any of our builds. Put on one zero, their energies agreed within 0.13 meV per atom in nine of ten, but about one magnetic run in fifty ended in another state."}}, "run_times": {"relaxation_and_ground_state": ["The learned potential PET-MAD, first guess at the structure, which DFT may not use (16 atoms): 12 s on 4 vCPUs (AMD EPYC).", "r²SCAN+rVV10 single point, 4 runs (16 atoms): from 8 s (16 k-points) to 21 s (24 k-points, spin-polarised) on 4 vCPUs, summing to 58 s.", "r²SCAN+rVV10 relaxation, 2 runs (16 atoms): 15 s (24 k-points, 7 steps) and 20 s (16 k-points, 5 steps) on 4 vCPUs (Intel Xeon).", "r²SCAN+rVV10 single point with band energies, 3 runs (16 atoms, 24 k-points): from 12 s (bands at 30 k-points) to 28 s (bands at 80 k-points) on 4 vCPUs, summing to 60 s.", "r²SCAN+rVV10+SOC single point with band energies (16 atoms, 16 k-points, bands at 11 k-points): 60 s on 4 vCPUs (Intel Xeon Platinum 8175M).", "Together these used 15 vCPU-minutes."]}}